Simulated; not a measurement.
{"formula": "C4H2KN5O6", "space_group": "P2_1/c", "property": "refractive index and optical absorption", "method": {"name": "r²SCAN+rVV10 by independent particles, moved to HSE06's gap, without excitons, local fields, phonons or spin–orbit coupling", "program": "dft", "known_error": "In our tests on 54 crystals with direct gaps over 1.2 eV, it missed the refractive index measured below the gap by 3% on average, while Abbe numbers were about a quarter too high, and absorption near the edge was often only half the measured."}, "notes": ["Local fields, which are strong in a molecule or a molecular ion, would lower the index most along its bonds, and can halve the birefringence, though they hardly changed a carbonate's.", "The onsets share the error of HSE06's gap. In our tests on 150 semiconductors to which it gave 1 to 4 eV, HSE06 missed the measured gap by 0.3 eV on average, and was up to about 1 eV too narrow in ionic ones.", "The remaining notes are on the crystal's structure and ground state.", "The gap in r²SCAN+rVV10 is typically 20 to 30% too narrow, by our tests."], "values": {"refractive_index_at_long_wavelengths": 1.89, "electronic_permittivity": 3.59, "refractive_index_at_589_nm": 2.03, "refractive_index_at_589_nm_by_polarisation": {"along b": 1.85, "at 38° from c": 2.03, "at 45° from a": 2.21}, "birefringence_at_long_wavelengths": 0.308, "birefringence_at_589_nm": 0.365, "abbe_number": 5.9, "onset_of_direct_absorption_at_1_per_μm_eV": 2.88, "onset_above_band_gap_eV": 0.02, "onset_of_direct_absorption_at_10_per_μm_eV": 2.95, "direct_absorption_at_589_nm_per_μm": 0, "efficiency_of_an_ideal_solar_cell_0.5_μm_thick_by_direct_absorption_percent": 5.9}, "structure": {"cell": {"a": 7.799, "b": 7.685, "c": 13.489, "beta": 96.31}, "sites": [["K", "4e", 0.2165, 0.0663, 0.0848], ["C", "4e", 0.0736, 0.5493, 0.1428], ["C", "4e", 0.2574, 0.5721, 0.1655], ["C", "4e", 0.3563, 0.5754, 0.2602], ["C", "4e", 0.3819, 0.5993, 0.1011], ["O", "4e", 0.0615, 0.7357, 0.5297], ["O", "4e", 0.0913, 0.2114, 0.7178], ["O", "4e", 0.1501, 0.5258, 0.364], ["O", "4e", 0.161, 0.5879, 0.8013], ["O", "4e", 0.1807, 0.1406, 0.4468], ["O", "4e", 0.4062, 0.5987, 0.4296], ["N", "4e", 0.0055, 0.589, 0.8123], ["N", "4e", 0.02, 0.1543, 0.4247], ["N", "4e", 0.3004, 0.566, 0.3568], ["N", "4e", 0.4646, 0.1119, 0.3424], ["N", "4e", 0.4761, 0.0977, 0.2455], ["H", "4e", 0.3694, 0.6123, 0.0212], ["H", "4e", 0.3439, 0.1178, 0.3666]], "relaxed_in": "r²SCAN+rVV10", "starting_structure": "a measured one from the Crystallography Open Database"}, "ground_state": {"method": "r²SCAN+rVV10", "program": "dft", "energy_above_hull_meV_per_atom": 688, "magnetic_order": "none"}, "notes_on_the_results": {"notes": ["Every transition is moved up by 0.81 eV, which makes the least direct gap 2.88 eV, as in HSE06. That is also its band gap, to within 0.02 eV.", "The transition across r²SCAN+rVV10's least direct gap, at Γ, is forbidden or nearly so: its Kane energy 2|p|²/m is under 0.01 eV. The first transition at that point whose mean Kane energy is 1 eV or more lies 0.56 eV higher. But absorption is strong just above that gap, so the transition across the least direct gap doesn't describe the edge.", "The polarisations' onsets lie close together: their spread, from where one reaches 1 per μm to where all do, is 0.05 eV.", "Up to 10 eV, the mean ε₂, smoothed by 0.1 eV, has 7 peaks, of which the lowest in energy and the most prominent are 3.2 at 3.1 eV, 5.2 at 3.5 eV, 6.2 at 5.3 eV and 2.1 at 7.4 eV.", "Sunlight (AM1.5G) offers 2.7 mA/cm² above the band gap of 2.86 eV, of which a film 500 nm thick on a mirror, with no reflection at its front, absorbs 2.5. With only the radiative loss of a perfect absorber with that gap, a film's efficiency would be 5.9%."]}, "run_times": {"this_property": ["HSE06 single point with band energies (72 atoms, 12 k-points, bands at 7 k-points): 41 s on 32 vCPUs (AMD EPYC).", "r²SCAN+rVV10 single point with independent-particle optics (72 atoms, 24 k-points, 12-point k-mesh for the optics, 362 bands, k·p interpolation between the k-points): 50 s on 16 vCPUs (AMD EPYC).", "r²SCAN+rVV10 single point with independent-particle optics (72 atoms, 24 k-points, 1 k-point for the optics, 96 empty bands): 53 s on 16 vCPUs (AMD EPYC).", "Together these used 49 vCPU-minutes."]}}